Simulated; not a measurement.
{"title": "On bare amorphous Al₂O₃, NbCl₅ converts the oxide: one Al atom leaves with Cl ligands, and the rest of the reagent stays", "sort": "conversion", "process": "A model of a step in thermal atomic layer etching. Materials and reagents are varied systematically, so this pair needn't be a known or workable etch.", "surface": "bare amorphous Al₂O₃. The reacting atom is one of the top Al atoms, chosen for its low coordination. It starts with 3 O as neighbours.", "notation": "Each energy is that of its equation's right side less the left, so it's negative where energy is released. What isn't in square brackets is a gas.", "series": [{"series": "On oxides, NbCl₅ converts the oxide: a metal atom leaves with Cl ligands, and the rest of the reagent stays", "what_changes": "the surface", "here": "bare amorphous Al₂O₃"}, {"series": "On bare amorphous Al₂O₃, a reagent converts the oxide: one Al atom leaves with Cl ligands, and the rest of the reagent stays", "what_changes": "the reagent", "here": "NbCl₅"}], "method": {"slab": "The slab was cut from a glass that the learned potential PET-MAD-S 1.6 quenched from the melt, and that r²SCAN+rVV10 relaxed to zero stress. Its lower part is held, and carries three split water molecules. That potential placed the water, and annealed the slab, and r²SCAN+rVV10 then chose among several forms. For this record DFT relaxed all but the 52 held atoms of the slab's 99 (Al₃₆H₆O₅₇), in a periodic cell of 10.36 by 10.70 Å at 90° (1.11 nm²) that is 30 Å high.", "dft": "Plane-wave PAW DFT in our DFT code, with a cutoff of 570 eV (around which the plane waves fade out), the Γ point alone, Gaussian smearing of 0.02 eV and a dipole correction. Each gas is one molecule in a box, at the same cutoff. Structures were converged on r²SCAN+rVV10's own forces, to 0.03 eV/Å unless a doubt says otherwise, by our optimiser, in which a learned potential only chooses the next point. Each energy is then a single point with a search for lower electronic states, magnetic ones included. The values in HSE06-D3(BJ), rev-vdW-DF2, RPBE and ωB97M-V are such single points on r²SCAN+rVV10's structures, and not those methods' own minima or saddles. RPBE has no dispersion term, so can put a state that dispersion binds, as it does a large adsorbed molecule, far too high.", "search": "Each changed surface was searched with the potential PET-MAD-S 1.6, learned from r²SCAN without spin, with D3(BJ) added, in 432 relaxations from random starts, short hot dynamics, ligands placed anew and hops of anions. Only forms in which every ligand is whole and bonded to some metal atom or the new centre, and no other metal atom has moved by over 1.6 Å, were counted. Those counts include a deeper search, from new starts and with more moves of anions, for the surface with 1 Nb in place of its Al atom, and 2 Cl adsorbed. Molecules' shapes and spins were searched with the learned potential OrbMol-v2. DFT relaxed the lowest one or few of each, and its own lowest is given. A lower form may exist."}, "known_errors": ["This sort of step hasn't been checked against measurements on surfaces.", "A search with twice the effort and another seed led DFT to a form of one of the changed surfaces over 0.1 eV lower in 11 of 46 repeated cases (by up to 1.33 eV). Those repeats were made without any deeper search. On halides, slabs with 1.5 to 2.1 times the atoms changed 12 cases' energies by 0.076 eV on average (2.1% of their mean size), and by at most 0.22. VASP, on the same structures and where it found the same total moments, changed 26 cases' energies by 0.035 eV on average (1.3% of their mean size), and by at most 0.18. A finer k-mesh changed 24 cases' energies by 0.007 eV on average (0.2% of their mean size), and by at most 0.08.", "With two or more ligands on the atom, one search alone can miss a far lower form. ", "Molecules and crystals passed our check of the changes between like cases, against measured or tabulated enthalpies, which include the vibrations that these energies lack. r²SCAN+rVV10's mean errors, with their shares of the enthalpies' mean size, were 0.17 eV (5%) for 19 sublimations of halides, 0.10 eV (9%) for 13 gaseous dimers and adducts, 0.31 eV (33%) for 9 gas reactions that each exchange two to four F for Cl (half of it from InF₃ alone) and 0.33 eV (35%) for 4 reactions that form gaseous acetylacetonates. In the first two groups its values mostly lie above the enthalpies. On r²SCAN+rVV10's structures the four shares were 4, 8, 50 and 52% in HSE06-D3(BJ); 11, 10, 39 and 46% in rev-vdW-DF2; 43, 42, 41 and 53% in RPBE; 4, 5, 35 and 24% in ωB97M-V.", "Energies are electronic ones, extrapolated to no smearing, with no zero-point, thermal or entropy terms and no spin–orbit coupling. They hold for this slab and coverage, and the slab's size wasn't varied for this case.", "These are differences between minima. No barrier was calculated, nor any decomposition of the ligands, and each gas is the one written molecule, though some would condense or form larger ones.", "A conversion counts from the free reagent and the bare surface, so it includes the binding of all that stays. The merely adsorbed reagent may lie far lower, so a negative value doesn't show that the oxide is etched."], "doubts": ["This is one patch of 1.1 nm² of one glass, whose sites differ from each other and from other patches'."], "values": [{"quantity": "energy of the conversion", "definition": "[the starting surface] + NbCl₅ → [the surface with 1 Nb in place of its Al atom, and 2 Cl adsorbed] + AlCl₃", "eV": {"r²SCAN+rVV10": -1.72, "HSE06-D3(BJ)": -1.96, "rev-vdW-DF2": -1.59, "RPBE": -1.57, "ωB97M-V": -2.01}, "agreement": "The 4 methods with dispersion agree on the sign, and span 0.42 eV, or 24% of r²SCAN+rVV10's value. RPBE, without dispersion, has the same sign as r²SCAN+rVV10."}], "states": {"about": "All of these are r²SCAN+rVV10's, unless a key names another method. An atom's number is its place in the cell, and a bonded neighbour is any atom within about 1.3 times the sum of the covalent radii. A slab's gap and edges are those of the whole thin slab at its k-points, surface states and underside included, so they aren't the material's own. Where a molecule has no bound empty level, its LUMO is a state of its box. The dipole is the whole cell's, and is positive where its positive end is on top. Numbers differ from state to state. Positions are those of the reacting atom, its ligands and their bonded neighbours, or of the atoms around a vacancy, with the vacuum along +z.", "each": [{"state": "the starting surface", "formula": "Al₃₆H₆O₅₇", "bonded_neighbours_Å": {"Al88": "O71 1.67, O82 1.67, O61 1.76"}, "bonds_that_tie_it_to_the_surface_Å": {"Al88": [1.67, 1.67, 1.76]}, "bader_charges_e": {"Al88": 2.54}, "gap_eV": {"r²SCAN+rVV10": 4.33, "HSE06-D3(BJ)": 5.39}, "band_edges_from_the_vacuum_eV": {"r²SCAN+rVV10": {"highest_filled": -7.2, "lowest_empty": -2.87}, "HSE06-D3(BJ)": {"highest_filled": -8.03, "lowest_empty": -2.64}}, "dipole_e_Å": -0.65, "positions_Å": "O61 0.70 5.59 14.79; O71 -1.60 6.80 16.09; O82 1.18 8.15 15.52; Al88 -0.02 6.99 15.59"}, {"state": "NbCl₅", "formula": "NbCl₅", "bonded_neighbours_Å": {"Nb1": "Cl6 2.27, Cl4 2.27, Cl5 2.27, Cl2 2.32, Cl3 2.32"}, "bader_charges_e": {"Nb1": 2.41, "Cl6": -0.47}}, {"state": "the surface with 1 Nb in place of its Al atom, and 2 Cl adsorbed", "formula": "Al₃₅NbH₆O₅₇Cl₂", "other_starts_relaxed_by_dft_lie_higher_by_eV": [0.04, 0.13, 0.33], "bonded_neighbours_Å": {"Nb99": "O71 1.78, O82 1.83, O61 1.90, Cl100 2.28"}, "bonds_that_tie_it_to_the_surface_Å": {"Nb99": [1.78, 1.83, 1.9]}, "ligands'_bonds_to_metal_atoms_Å": ["Cl: Cl100–Nb99 2.28", "Cl: Cl101–Al75 2.18"], "bader_charges_e": {"Nb99": 2.68, "Cl100": -0.54, "Cl101": -0.83, "sum over the ligands": -1.37}, "gap_eV": {"r²SCAN+rVV10": 3.22, "HSE06-D3(BJ)": 4.36}, "band_edges_from_the_vacuum_eV": {"r²SCAN+rVV10": {"highest_filled": -7.33, "lowest_empty": -4.11}, "HSE06-D3(BJ)": {"highest_filled": -8.14, "lowest_empty": -3.77}}, "dipole_e_Å": -0.62, "positions_Å": "O61 0.74 5.56 14.73; O71 -1.61 6.96 16.05; Al75 -1.64 2.63 15.10; O82 1.21 8.04 15.70; Nb99 0.13 6.64 16.18; Cl100 0.75 5.86 18.23; Cl101 -3.08 2.06 16.63"}, {"state": "AlCl₃", "formula": "AlCl₃", "bonded_neighbours_Å": {"Al1": "Cl3 2.07, Cl2 2.07, Cl4 2.07"}, "bader_charges_e": {"Al1": 2.44, "Cl2": -0.81, "Cl3": -0.81, "Cl4": -0.81}, "homo_lumo_gap_eV": {"r²SCAN+rVV10": 6.52, "HSE06-D3(BJ)": 7.15}, "positions_Å": "Al1 7.82 7.93 7.70; Cl2 9.74 7.46 7.12; Cl3 6.27 7.79 6.35; Cl4 7.44 8.53 9.64"}]}, "run_times": ["r²SCAN+rVV10 relaxation in our DFT code, with the learned potential PET-MAD choosing the steps, 5 runs (99 to 101 atoms): 50 to 83 s each on 16 vCPUs (AMD EPYC, Intel Xeon).", "r²SCAN+rVV10 single point in our DFT code, with a search for lower electronic states, 5 runs (99 to 101 atoms): 62 to 168 s each on 16 vCPUs (AMD EPYC, Intel Xeon, Intel Xeon 6975P-C).", "search for low forms with the learned potential PET-MAD and D3(BJ), 4 runs (101 atoms): 2,413 to 4,099 s each on 16 vCPUs (AMD EPYC).", "search for low forms with the learned potential PET-MAD and D3(BJ), 2 runs (99 atoms): 2,168 to 2,262 s each on 32 vCPUs (AMD EPYC).", "rev-vdW-DF2 single point in our DFT code, with a search for lower electronic states, 2 runs (99 to 101 atoms): 41 to 52 s each on 16 vCPUs (AMD EPYC, Intel Xeon).", "RPBE single point in our DFT code, with a search for lower electronic states, 2 runs (99 to 101 atoms): 36 to 39 s each on 16 vCPUs (AMD EPYC, Intel Xeon).", "HSE06-D3(BJ) single point in our DFT code, with a search for lower electronic states (99 atoms): 18 s on one H200.", "ωB97M-V single point in our DFT code, with a search for lower electronic states (99 atoms): 24 s on one H200.", "search for a molecule's low forms with the learned potential OrbMol-v2, 2 runs (4 to 6 atoms): 10 to 24 s each on 8 vCPUs (AMD EPYC).", "r²SCAN+rVV10 relaxation of a molecule in our DFT code, with the learned potential OrbMol-v2 choosing the steps, 2 runs (4 to 6 atoms): 15 to 29 s each on 16 vCPUs (AMD EPYC).", "r²SCAN+rVV10 single point of a molecule in our DFT code, with a search for lower electronic states, 2 runs (4 to 6 atoms): 30 to 67 s each on 8 vCPUs (AMD EPYC).", "rev-vdW-DF2 single point of a molecule in our DFT code, with a search for lower electronic states, 2 runs (4 to 6 atoms): 22 to 49 s each on 8 vCPUs (AMD EPYC).", "RPBE single point of a molecule in our DFT code, with a search for lower electronic states, 2 runs (4 to 6 atoms): 10 to 21 s each on 8 vCPUs (AMD EPYC).", "HSE06-D3(BJ) single point of a molecule in our DFT code, with a search for lower electronic states (6 atoms): 12 s on one H200.", "ωB97M-V single point of a molecule in our DFT code, with a search for lower electronic states (6 atoms): 22 s on one H200.", "HSE06-D3(BJ) single point in our DFT code, with a search for lower electronic states (101 atoms): 13 s on one H100.", "ωB97M-V single point in our DFT code, with a search for lower electronic states (101 atoms): 31 s on one H100.", "HSE06-D3(BJ) single point of a molecule in our DFT code, with a search for lower electronic states (4 atoms): 23 s on 8 vCPUs (AMD EPYC).", "ωB97M-V single point of a molecule in our DFT code, with a search for lower electronic states (4 atoms): 54 s on 8 vCPUs (AMD EPYC)."]}